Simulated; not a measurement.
{"formula": "BaAl4Se7", "space_group": "Pc", "property": "an insulator's gap by GW with its levels iterated, and r²SCAN's screening held", "method": {"name": "evGW₀, starting from the crystal as relaxed in r²SCAN+rVV10", "program": "VASP 6.6.1; our DFT code", "as_run": ["evGW₀, by VASP on top of our DFT code's G₀W₀, on the structure that r²SCAN+rVV10 relaxed in our DFT code, without spin–orbit coupling or phonons. The levels in G are iterated, while the orbitals and the screening stay r²SCAN's."], "by_quantity": ["band gap, least direct gap: evGW₀"], "in_general": "The quasiparticle levels are put back into the Green's function until they reproduce themselves, while the orbitals and the screening stay r²SCAN's. That suits s and p semiconductors, and fails where r²SCAN's bands are poor. Spin–orbit coupling and phonons are left out. On nine simple solids it missed measured gaps, with phonons' effect removed, by 0.1 eV on average and 0.4 at worst. Our DFT code calculates the first step and VASP the further cycles. Our own scripts extrapolate the first step in plane waves and k-points, add the cycles' change, and interpolate onto denser bands."}, "notes": ["evGW₀, by VASP on top of our DFT code's G₀W₀, on the structure that r²SCAN+rVV10 relaxed in our DFT code, without spin–orbit coupling or phonons. The levels in G are iterated, while the orbitals and the screening stay r²SCAN's.", "Convergence: the first step is our DFT code's, extrapolated in its k-mesh and basis, with a remainder that is fitted to higher cutoffs in small cells. What the cycles add to it is VASP's, on 2 k-points with the screening cut off at 100 eV. The numerical error is about ±0.15 eV, its largest part from interpolating between the mesh's k-points."], "structure": {"cell": {"a": 7.652, "b": 6.523, "c": 14.704, "beta": 121.17}, "sites": [["Ba", "2a", 0, 0.1444, 0], ["Al", "2a", 0.0739, 0.3452, 0.3184], ["Al", "2a", 0.3296, 0.1345, 0.8209], ["Al", "2a", 0.559, 0.338, 0.3051], ["Al", "2a", 0.5652, 0.4882, 0.0445], ["Se", "2a", 0.0025, -0.0003, 0.2673], ["Se", "2a", 0.2393, 0.394, 0.5025], ["Se", "2a", 0.2402, 0.4791, 0.739], ["Se", "2a", 0.4703, 0.0125, 0.2253], ["Se", "2a", 0.5596, 0.1358, 0.0061], ["Se", "2a", 0.7481, 0.4745, 0.7401], ["Se", "2a", 0.7788, 0.3522, 0.4913]], "relaxed_in": "r²SCAN+rVV10", "starting_structure": "a measured one from the Crystallography Open Database"}, "values": {"band_gap_by_evGW₀_in_eV": 4.3, "least_direct_gap_by_evGW₀_in_eV": 4.3}, "notes_on_the_results": {"notes": ["Band gap by evGW₀: 4.30 eV, direct, at the zone-boundary point k = (0, 0.5, 0). Other k-points, in another valley or along a flat band, lie so near an edge in energy that whether the gap is direct is too close to tell. Taken at face value, the conduction band is 0.05 eV higher at Γ than at the zone-boundary point k = (0, 0.5, 0). Here k is in the reciprocal axes of the conventional cell.", "Between the two edge states r²SCAN gives a gap of 2.92 eV, one step of GW from it gives 4.12 and evGW₀ gives 4.30.", "One step keeps only the share Z of the correction, 0.78 at the top and 0.81 at the bottom, and iterating the levels restores part of the rest."], "on_the_method": {"caveats": ["The numerical error is about ±0.15 eV, its largest part from interpolating between the mesh's k-points."], "uncertainty_of_the_calculation": {"band gap": "0.15 eV"}}}, "run_times": {"this_calculation": ["Our DFT code, G₀W₀@r²SCAN quasiparticle energies with their ground state, 4 runs (24 atoms): from 23 s (2 k-points, 1,700 bands, 105 eV screening cutoff) to 3.7 min (2 k-points, 3,189 bands, 165 eV screening cutoff) on 16 vCPUs, summing to 7.4 min.", "Our DFT code, G₀W₀@r²SCAN quasiparticle energies with their ground state (24 atoms, 2 k-points, 1,560 bands, 100 eV screening cutoff): 40 s on 4 vCPUs (AMD EPYC).", "Our DFT code, G₀W₀@r²SCAN quasiparticle energies with their ground state (24 atoms, 2 k-points, 6,145 bands, 260 eV screening cutoff): 4.6 min on 60 vCPUs (AMD EPYC).", "Our DFT code, r²SCAN+rVV10 single point with band energies (24 atoms, 18 k-points, bands at 1 k-point): 17 s on 4 vCPUs (AMD EPYC)."]}}